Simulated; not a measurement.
{"formula": "CoPt3", "space_group": "Pm-3m", "property": "relaxed structure and ground state", "method": {"name": "RPBE", "program": "dft", "in_general": "The crystal is relaxed with density functional theory in a plane-wave PAW code, using RPBE, a GGA functional, with spin. DFT starts from a learned potential's guess (PET-MAD or PET-OMat) where that lies near the starting structure, and from the starting structure too where the guess goes far. A few collinear magnetic orders are tried wherever a moment survives, and the relaxation keeps the starting symmetry unless such an order lowers it. All this is at 0 K, for perfectly ordered crystals, without zero-point energy, spin–orbit coupling, a Hubbard U or long-range dispersion forces."}, "values": {"volume_Å3_per_atom": 14.97, "density_g_per_cm3": 17.87, "formation_energy_eV_per_atom": -0.074, "band_gap_eV": 0.0, "magnetic_order": "antiferromagnetic", "net_spin_moment_μB_per_formula_unit": 0.0, "largest_atomic_spin_moment_μB": 2.17}, "structure": {"cell": {"a": 3.912}, "sites": [["Co", "1a", 0, 0, 0], ["Pt", "3c", 0, 0.5, 0.5]], "relaxed_in": "RPBE", "starting_structure": "a measured one from the Crystallography Open Database", "before_relaxation": {"space_group": "Pm-3m", "cell": {"a": 3.831}, "sites": [["Co", "1a", 0, 0, 0], ["Pt", "3c", 0, 0.5, 0.5]]}}, "measured": ["Measured at an unlisted temperature: a = 3.831 Å (Geisler and Martin, Journal of Applied Physics 23, 375, 1952; COD 1524398). The relaxed volume is 6.5% larger."], "notes_on_the_results": {"notes": ["Relaxed CoPt₃: space group Pm-3m, 4 atoms in the primitive cell, 14.97 Å³ per atom, 17.87 g/cm³", "Neighbours: Co has 12 Pt at 2.77 Å [cuboctahedron]. Pt has 4 Co at 2.77 Å and 8 Pt at 2.77 Å [cuboctahedron]. The shortest Co–Co distance is 3.91 Å.", "Formation energy: −0.074 eV per atom, from ferromagnetic hcp Co (space group P6_3/mmc) and fcc Pt (space group Fm-3m).", "Magnetism: antiferromagnetic, with no net moment. Spins are opposed in 1/3 of the Co–Co pairs at 3.91 Å and in 2/3 at 5.53 Å. The spins form alternating (100) layers, 3.9 Å apart. The moments within atomic spheres, whose radii are about 0.4 of each atom's shortest bond and so grow with it, are Co ±2.17; Pt ±0.12 and 0.00 μB.", "This is the lowest state found from seven collinear starts. On the structure relaxed from parallel spins, rougher runs with fewer k-points give the states these energies in meV per Co, by the share of Co–Co pairs that are opposed: this order (1/3 at 3.91 Å and 2/3 at 5.53 Å), −6.2; parallel, 0; 1/3 at 3.91 Å and half at 5.53 Å, +27; all at 3.91 Å and none at 5.53 Å, +30. With each relaxed and with the full k-points, this state lies 6.3 meV per Co below parallel spins. The list leaves out further states, from +44 up.", "This order strains the crystal by up to 0.3%, which is averaged out in the structure above.", "Band gap (RPBE): none, so it is a metal. The density of states at the Fermi level, averaged over about 0.1 eV, is 1.30 per eV per atom."]}, "run_times": {"this_calculation": ["RPBE single point, 11 runs: from 4 s (4 atoms, 9×9×9 k-mesh, light settings) to 38 s (8 atoms, 1,728 k-points, spin-polarised) on 4 vCPUs (Intel Xeon), summing to 2.2 min.", "RPBE relaxation, 2 runs (4 atoms, spin-polarised): 11 s (686 k-points, 5 steps) and 14 s (3,456 k-points, 4 steps) on 4 vCPUs (Intel Xeon).", "RPBE relaxation (8 atoms, 1,728 k-points, spin-polarised, 4 steps): 23 s on 16 vCPUs (Intel Xeon).", "RPBE single point (4 atoms, 9×9×9 k-mesh, spin-polarised, light settings): 5 s on 4 vCPUs (Intel Xeon).", "RPBE single point with band energies (8 atoms, 1,728 k-points, bands at 186 k-points, spin-polarised): 67 s on 16 vCPUs (AMD EPYC).", "Together these used 35 vCPU-minutes."]}}